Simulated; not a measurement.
{"formula": "Rb2LaGdO4", "space_group": "P-3m1", "property": "altermagnetism and spin splitting", "method": {"name": "r²SCAN", "program": "dft", "known_error": "Its classing of a given order agreed with a second analysis for all 137 antiferromagnets in our tests, so it is as sure as the calculated order and structure."}, "notes": ["These values belong to the calculated collinear order, which may well not be the real one, and another order would have others.", "The remaining notes are on the crystal's structure and ground state.", "The gap in r²SCAN is typically 20 to 30% too narrow, by our tests.", "r²SCAN can choose the wrong magnetic order, or give one to a crystal that really has none."], "values": {"is_altermagnet": false, "largest_spin_moment_within_a_sphere_μB": 6.88}, "structure": {"cell": {"a": 3.635, "c": 13.086}, "sites": [["Rb", "2d", "1/3", "2/3", 0.2542], ["La", "1a", 0, 0, 0], ["Gd", "1b", 0, 0, 0.5], ["O", "2d", "1/3", "2/3", 0.5862], ["O", "2d", "1/3", "2/3", 0.9052]], "relaxed_in": "r²SCAN", "starting_structure": "a calculated one from the Open Quantum Materials Database"}, "ground_state": {"method": "r²SCAN", "program": "dft", "energy_above_hull_meV_per_atom": 18, "magnetic_order": "antiferromagnetic"}, "notes_on_the_results": {"notes": ["In the calculated order, spins are opposed in 2/3 of the Gd–Gd pairs at 3.63 Å. The real crystal's pattern can be another.", "It isn't an altermagnet, since a translation takes one spin's atoms to the other's, which makes the two spins' bands the same at every k-point. None of the orders that were searched is one."]}}